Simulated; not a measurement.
{"formula": "Cs4CdBi2", "space_group": "R-3m", "property": "orbital make-up of the electronic states", "method": {"name": "r²SCAN+rVV10, with Löwdin's projections of the states", "program": "our DFT code", "known_error": "In our tests on 61 crystals, our DFT code and VASP agreed within 0.05 eV on a centre and 1 point on a share nine times in ten, but another choice of orbitals often changes a share by 10 to 60% of itself, and typically moves a centre by 0.1 eV, or by 0.3 for an early metal's d and 0.7 for a metal's p."}, "notes": ["Our DFT code projects the states on free atoms' orbitals, made orthogonal by Löwdin's method, and our own script averages over energy, so counts and shares are approximate.", "A shell's centre is the mean energy of the middle 80% of its filled states, over all its element's atoms, and its marks are the means around their 10% and 90% points. Its count includes its share of the bonds, so a formally empty shell has one too.", "In our tests against measurement (in arXiv:1505.05245 and arXiv:2007.11150), r²SCAN put the d states of Zn and Cd 1.6 to 3.2 eV too high.", "Energies are from the valence-band top, and states are counted down to −17 eV. A shell may have gaps between its marks, so its centre is a mean and needn't be a level. Weight in a distant band can pull a mark far out, and the centre too.", "The shares of the highest filled and the lowest empty state are means over any states that are degenerate with them. Those within 0.3 eV can differ, since a flatter band nearby can outweigh that state.", "The empty d shell of Cs isn't projected on, so the other atoms' shares take in part of that weight.", "These states are calculated without spin–orbit coupling, which would split Bi 6p and Cs 5p.", "The remaining notes are on the crystal's structure and ground state.", "Without spin–orbit coupling, the gap in r²SCAN+rVV10 of a compound of Pb, Bi or Po can be far wider than the real one, as it is in PbTe and Bi₂Te₃.", "With spin–orbit coupling a gap in r²SCAN+rVV10 is usually too narrow, so it needn't be nearer the real one than the gap without."], "caution": "Some of these results are doubtful; see the notes after them.", "values": {"filled_shells": {"Cs 5p": {"electrons_per_atom": 6.0, "centre_eV": -9.65, "lower_mark_eV": -10.0, "upper_mark_eV": -9.4}, "Cd 4d": {"electrons_per_atom": 10.0, "centre_eV": -8.63, "lower_mark_eV": -9.1, "upper_mark_eV": -8.3}, "Bi 6s": {"electrons_per_atom": 1.9, "centre_eV": -9.59, "lower_mark_eV": -10.5, "upper_mark_eV": -7.8}, "Bi 6p": {"electrons_per_atom": 4.6, "centre_eV": -0.66, "lower_mark_eV": -2.2, "upper_mark_eV": -0.2}}, "shares_within_0.3_eV_of_the_valence_band_top_percent": {"Bi 6p": 90, "Cd 4d": 1, "the rest": 10}, "shares_within_0.3_eV_of_the_conduction_band_bottom_percent": {"Bi 6s": 14, "Bi 6p": 13, "Cd 4d": 1, "the rest": 73}, "shares_of_the_highest_filled_state_percent": {"Bi 6p": 94, "Cd 4d": 1, "the rest": 6}, "shares_of_the_lowest_empty_state_percent": {"Bi 6s": 15, "Bi 6p": 8, "Cd 4d": 1, "the rest": 77}}, "structure": {"cell": {"a": 6.586, "c": 31.517}, "sites": [["Cs", "6c", 0, 0, 0.2078], ["Cs", "6c", 0, 0, 0.3763], ["Cd", "3a", 0, 0, 0], ["Bi", "6c", 0, 0, 0.0865]], "relaxed_in": "r²SCAN+rVV10", "starting_structure": "a calculated one from the Open Quantum Materials Database"}, "ground_state": {"method": "r²SCAN+rVV10", "program": "our DFT code", "energy_above_hull_meV_per_atom": 0, "magnetic_order": "none"}, "notes_on_the_results": {"notes": ["The highest energy at which Cs 5p holds most of the states is −9.27 eV, with no empty range between that and the next filled states.", "The rest of the states lies in shells that aren't named, such as most elements' outer s, or in no orbital, as between the atoms. At the conduction-band bottom it is so large that the named shells are a poor description. Most metals' empty p shells aren't projected on, so their neighbours' counts and shares take in part of that weight."]}, "run_times": {"this_property": ["Our DFT code, r²SCAN+rVV10 single point with density of states (7 atoms, 5×5×5 k-mesh, 10×10×10 k-mesh for the density of states): 21 s on 16 vCPUs (Intel Xeon)."]}}